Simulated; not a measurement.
{"formula": "NbRhZn", "space_group": "Imm2", "property": "relaxed structure and formation energy", "method": {"name": "r²SCAN", "program": "dft", "known_error": "On alloys and other crystals with few anions or none in our tests, it missed measured formation enthalpies by 0.05 eV per atom and volumes by 1.5% on average. Its competing phases and elements may have used any of our builds. Put on one zero, their energies agreed within 0.13 meV per atom in nine of ten, but about one magnetic run in fifty ended in another state."}, "notes": ["A learned potential took the relaxation's first steps, and DFT finished it. No distortion of lower symmetry was looked for, except any that an order of spins or orbitals brings, so the crystal may be unstable against one.", "The hull is built from a list of measured and predicted phases of these elements, in the same method. Most of those were relaxed by a learned potential and then loosely by DFT, which in a few left the potential's cell as it was.", "In our tests the cohesive energies of 22 transition metals missed by 0.4 eV per atom on average, and a compound carries its elements' errors in proportion.", "The states at the Fermi level are averaged over about 0.1 eV.", "The formation energy is relative to bcc Nb, fcc Rh and hcp Zn.", "Our list of phases has no other structure of this formula, so none was compared."], "structure": {"cell": {"a": 2.833, "b": 3.862, "c": 8.215}, "sites": [["Nb", "2a", 0, 0, 0], ["Rh", "2a", 0, 0, 0.3261], ["Zn", "2a", 0, 0, 0.6708]], "relaxed_in": "r²SCAN", "before_relaxation": {"source": "a calculated one from the Alexandria database", "space_group": "Imm2", "cell": {"a": 2.867, "b": 3.887, "c": 8.29}, "sites": [["Nb", "2a", 0, 0, 0], ["Rh", "2a", 0, 0, 0.3279], ["Zn", "2a", 0, 0, 0.6705]]}}, "values": {"formation_energy_eV_per_atom": -0.372, "energy_above_hull_meV_per_atom": 90, "cohesive_energy_eV_per_atom": 4.82, "band_gap_eV": 0.0, "states_at_fermi_level_per_eV_per_atom": 0.52, "unenhanced_sommerfeld_coefficient_mJ_per_K2_per_mol_of_atoms": 1.23, "density_g_per_cm3": 9.65, "volume_Å3_per_atom": 14.98, "magnetic_order": "none", "dimensions_of_bonding": 3, "is_polar": true, "nearest_neighbours_Å": {"Nb–Rh": 2.68, "Nb–Zn": 2.7}, "neighbours": {"Nb": "5 Rh (1 at 2.68 and 4 at 2.79 Å), 5 Zn (1 at 2.70 and 4 at 2.78 Å) and 2 Nb at 2.83 Å [cuboctahedron]", "Rh": "5 Nb (1 at 2.68 and 4 at 2.79 Å), 5 Zn (4 at 2.71 and 1 at 2.83 Å) and 2 Rh at 2.83 Å [cuboctahedron]", "Zn": "5 Nb (1 at 2.70 and 4 at 2.78 Å), 5 Rh (4 at 2.71 and 1 at 2.83 Å) and 2 Zn at 2.83 Å [cuboctahedron]"}, "lowest_mixture_of_other_formulas": [{"formula": "NbRh2Zn", "space_group": "I4/mmm", "share_of_atoms": 0.606, "formation_energy_eV_per_atom": -0.595, "structure_is_from": "OQMD"}, {"formula": "NbZn2", "space_group": "P6_3/mmc", "share_of_atoms": 0.273, "formation_energy_eV_per_atom": -0.232, "structure_is_from": "the Materials Project"}, {"formula": "Nb3Rh", "space_group": "Pm-3n", "share_of_atoms": 0.121, "formation_energy_eV_per_atom": -0.315, "structure_is_from": "the Materials Project"}], "energy_above_that_mixture_meV_per_atom": 90}, "notes_on_the_results": {"notes": ["No lower state came from starting with parallel or opposed spins."]}, "run_times": {"relaxation_and_ground_state": ["The learned potential PET-MAD, first guess at the structure, which DFT may not use (3 atoms): 12 s on 4 vCPUs (AMD EPYC).", "r²SCAN single point, 11 runs: from 5 s (3 atoms, 800 k-points, light settings) to 36 s (6 atoms, 512 k-points, spin-polarised, light settings) on 4 vCPUs (Intel Xeon), summing to 2.8 min.", "r²SCAN relaxation (3 atoms, 960 k-points, 6 steps): 20 s on 4 vCPUs (Intel Xeon).", "r²SCAN relaxation (3 atoms, 4,608 k-points, 6 steps): 21 s on 16 vCPUs (Intel Xeon).", "r²SCAN single point with band energies (3 atoms, 960 k-points, bands at 711 k-points): 13 s on 4 vCPUs (Intel Xeon).", "Together these used 20 vCPU-minutes."]}}